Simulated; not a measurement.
{"formula": "LaSb2", "space_group": "Cmce", "property": "Mössbauer parameters", "of": {"nucleus": "121Sb"}, "method": {"name": "r²SCAN+rVV10", "program": "dft", "known_error": "In our tests its isomer shifts missed 16 measured ones by 0.5 mm/s on average, and its quadrupole couplings missed 83 measured ones of various elements, three of them Sb's, by 10% in the median."}, "notes": ["The parameters are for atoms at rest. Velocities are for the γ ray of 37.13 keV. The coupling is eQVzz, for the ground level's tabulated quadrupole moment Q of −543 mb (Stone, IAEA, INDC(NDS)-0833, 2021). A site's number counts its element's sites in the structure's order.", "The isomer shift is against InSb, from the density at the nucleus by a straight line that is fitted to the measured shifts of 16 sites. In our tests that line put InSb itself at +0.47 mm/s, and not at zero. How well it ranks similar crystals hasn't been tested.", "Spin–orbit coupling is left out, which can move the gradients at and beside Sb. In our tests it moved some heavy elements' by next to nothing, and Bi's in Bi₂Se₃ by over half."], "structure": {"cell": {"a": 6.329, "b": 6.208, "c": 18.738}, "sites": [["La", "8f", 0, 0.1348, 0.1099], ["Sb", "8e", 0.25, 0.3699, 0.25], ["Sb", "8f", 0, 0.1297, 0.4383]], "relaxed_in": "r²SCAN+rVV10", "starting_structure": "a calculated one from the Materials Project"}, "values": {"sites": {"Sb1": {"isomer_shift_mm_per_s": -1.19, "quadrupole_coupling_mm_per_s": 19.17, "Vzz_1e21_V_per_m2": -43.7, "asymmetry": 0.01, "Vzz_axis": "along c"}, "Sb2": {"isomer_shift_mm_per_s": 0.19, "quadrupole_coupling_mm_per_s": -16.45, "Vzz_1e21_V_per_m2": 37.5, "asymmetry": 0.05, "Vzz_axis": "towards a neighbouring Sb"}}, "mean_isomer_shift_mm_per_s": -0.5}, "ground_state": {"method": "r²SCAN+rVV10", "program": "dft", "energy_above_hull_meV_per_atom": 0, "magnetic_order": "none"}, "notes_on_the_results": {"notes": ["By Löwdin's projections, Sb1's valence shell holds 1.68 s and 3.36 p electrons, of which the p orbital along the axis of Vzz holds 1.40 electrons, and the two across it 0.98 each on average; Sb2's valence shell holds 1.58 s and 3.60 p electrons, of which the p orbital along the axis of Vzz holds 0.95 electrons, and the two across it 1.33 each on average. These counts move charge from anions to cations, so they compare only between sites with like neighbours, and to about 0.03 electron. In our tests such counts followed large changes of a gradient, but not always those of about 10%. In a few test crystals an s electron was worth about −19 mm/s of shift, and a p electron +1."]}, "run_times": {"this_property": ["r²SCAN+rVV10 single point with electric field gradients, 2 runs (12 atoms): 22 s (256 k-points) and 35 s (512 k-points) on 16 vCPUs (AMD EPYC).", "r²SCAN+rVV10 single point (12 atoms, 256 k-points): 24 s on 16 vCPUs (AMD EPYC).", "Together these used 22 vCPU-minutes."]}}